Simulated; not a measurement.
{"formula": "La2Au4InSn3", "space_group": "P-4m2", "property": "relaxed structure and formation energy", "method": {"name": "r²SCAN", "program": "our DFT code", "known_error": "On alloys and other crystals with few anions or none in our tests, it missed measured formation enthalpies by 0.05 eV per atom and volumes by 1.5% on average. Its competing phases and elements may have used any of our builds. Put on one zero, their energies agreed within 0.13 meV per atom in nine of ten, but about one magnetic run in fifty ended in another state."}, "notes": ["A learned potential took the relaxation's first steps, and DFT finished it. No distortion of lower symmetry was looked for, except any that an order of spins or orbitals brings, so the crystal may be unstable against one.", "The values with spin–orbit coupling rest on a further run, with no atom moved. All the others leave it out. In our tests on six compounds, our DFT code and VASP differed by 0.01 eV per atom on average in the coupling's effect on the formation energy.", "The hull is built from a list of measured and predicted phases of these elements, in the same method. Most of those were relaxed by a learned potential and then loosely by DFT, which in a few left the potential's cell as it was.", "In our tests the cohesive energies of 22 transition metals missed by 0.4 eV per atom on average, and a compound carries its elements' errors in proportion.", "The states at the Fermi level are averaged over about 0.1 eV.", "A label such as Au1 counts that element's sites, in the structure's order.", "Our list of phases has no other structure of this formula, so none was compared.", "r²SCAN puts grey tin, the reference for Sn, about 0.1 eV per atom too far below white tin, the metal (against the real difference in Mehl et al., arXiv:2010.07168). So a metal's formation energy can be about 0.1 eV too high for each Sn atom, as our fit to measured intermetallics also finds, with a wide scatter. That changes its energy above the hull only where elemental Sn is a competing phase."], "values": {"formation_energy_eV_per_atom": -0.694, "energy_above_hull_meV_per_atom": 0, "cohesive_energy_eV_per_atom": 4.07, "band_gap_eV": 0.0, "states_at_fermi_level_per_eV_per_atom": 0.35, "unenhanced_sommerfeld_coefficient_mJ_per_K2_per_mol_of_atoms": 0.82, "density_g_per_cm3": 10.5, "volume_Å3_per_atom": 24.29, "magnetic_order": "none", "formation_energy_with_spin_orbit_eV_per_atom": -0.71, "band_gap_with_spin_orbit_eV": 0.0, "states_at_fermi_level_with_spin_orbit_per_eV_per_atom": 0.35, "dimensions_of_bonding": 3, "is_polar": false, "nearest_neighbours_Å": {"Au–Sn": 2.64, "Au–In": 2.78, "La–Sn": 3.48}, "neighbours": {"La": "6 Sn (4 at 3.48 and 2 at 3.78 Å), 8 Au (4 at 3.53 and 4 at 3.59 Å) and 2 In at 3.78 Å [1 more Sn at 4.14 Å]", "Au1 and Au2": "4 Sn at 2.75 Å, 4 Au at 3.28 Å and 4 La at 3.53 Å", "Au3": "3 Sn (1 at 2.64 and 2 at 2.78 Å), 2 In at 2.78 Å and 4 La at 3.59 Å", "In": "4 Au at 2.78 Å, 4 Sn at 3.28 Å and 4 La at 3.78 Å [distorted cuboctahedron]", "Sn1": "4 Au at 2.78 Å, 4 In at 3.28 Å and 4 La at 3.78 Å [distorted cuboctahedron]", "Sn2": "5 Au (1 at 2.64 and 4 at 2.75 Å) and 4 La at 3.48 Å [1 more La at 4.14 Å]"}, "lowest_mixture_of_other_formulas": [{"formula": "LaAu2Sn2", "space_group": "P2_1/m", "share_of_atoms": 0.618, "formation_energy_eV_per_atom": -0.669, "structure_is_from": "our own calculations"}, {"formula": "LaAuSn", "space_group": "P6_3mc", "share_of_atoms": 0.159, "formation_energy_eV_per_atom": -0.956, "structure_is_from": "the Materials Project"}, {"formula": "AuIn2", "space_group": "Fm-3m", "share_of_atoms": 0.123, "formation_energy_eV_per_atom": -0.312, "structure_is_from": "the Materials Project"}, {"formula": "La4Au10In3", "space_group": "Cmce", "share_of_atoms": 0.1, "formation_energy_eV_per_atom": -0.781, "structure_is_by_analogy": true}], "energy_above_that_mixture_meV_per_atom": -12}, "structure": {"cell": {"a": 4.636, "c": 11.303}, "sites": [["La", "2g", 0, 0.5, 0.2355], ["Au", "1a", 0, 0, 0], ["Au", "1b", 0.5, 0.5, 0], ["Au", "2g", 0, 0.5, 0.6356], ["In", "1c", 0.5, 0.5, 0.5], ["Sn", "1d", 0, 0, 0.5], ["Sn", "2g", 0, 0.5, 0.8691]], "relaxed_in": "r²SCAN", "before_relaxation": {"source": "a calculated one from the Alexandria database", "space_group": "P-4m2", "cell": {"a": 4.653, "c": 11.453}, "sites": [["La", "2g", 0, 0.5, 0.2349], ["Au", "1a", 0, 0, 0], ["Au", "1b", 0.5, 0.5, 0], ["Au", "2g", 0, 0.5, 0.6375], ["In", "1c", 0.5, 0.5, 0.5], ["Sn", "1d", 0, 0, 0.5], ["Sn", "2g", 0, 0.5, 0.8689]]}}, "notes_on_the_results": {"notes": ["The formation energy is relative to double hcp La, fcc Au, tetragonal In and grey Sn.", "The relaxed crystal is itself among the listed phases, one from Alexandria.", "No lower state came from starting with parallel or opposed spins."]}, "run_times": {"relaxation_and_ground_state": ["The learned potential PET-MAD, first guess at the structure, which DFT may not use (10 atoms): 12 s on 4 vCPUs (AMD EPYC).", "Our DFT code, r²SCAN single point, 9 runs: from 15 s (10 atoms, 128 k-points, light settings) to 64 s (20 atoms, 64 k-points, spin-polarised, light settings) on 4 vCPUs (AMD EPYC), summing to 5.0 min.", "Our DFT code, r²SCAN single point, 2 runs (20 atoms, 64 k-points, spin-polarised, light settings): 26 to 31 s each on 16 vCPUs (AMD EPYC).", "Our DFT code, r²SCAN relaxation (10 atoms, 192 k-points, 5 steps): 13 s on 16 vCPUs (AMD EPYC).", "Our DFT code, r²SCAN single point with band energies (10 atoms, 196 k-points, bands at 101 k-points): 12 s on 16 vCPUs (AMD EPYC).", "Our DFT code, r²SCAN single point with density of states (10 atoms, 147 k-points, 1,176-point k-mesh for the density of states): 15 s on 16 vCPUs (AMD EPYC).", "Our DFT code, r²SCAN+SOC single point with density of states (10 atoms, 147 k-points, 1,176-point k-mesh for the density of states): 50 s on 16 vCPUs (AMD EPYC).", "Together these used 60 vCPU-minutes."]}}